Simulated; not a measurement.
{"material": "amorphous Sb₃₁Se₆₉", "nominal_atomic_percent": {"Sb": 31.0, "Se": 69.0}, "how_its_cells_were_made": "A learned potential (a NEP) made 4 melts of about 100 atoms. Molecular dynamics on the forces of r²SCAN+rVV10, by our DFT code at Γ and a low cutoff, cooled them from 1200 to 300 K at 14 K/ps, under 0.3 GPa. The same functional and build, without spin, then relaxed each glass's atoms and volume at 0 K. The load was chosen to bring six trial glasses near their measured densities when a learned potential cooled them. So fast a quench leaves more disorder than a real glass has, and keeps some of its melt's bonds. The composition may really crystallise or unmix.", "cell": "Number 2 of 4. One cell's values scatter about the glass's.", "atoms_in_the_cell": {"Sb": 32, "Se": 71}, "structure": {"method": "A quench on DFT's forces, last relaxed in r²SCAN+rVV10 by our DFT code.", "cubic_cell_side_angstrom": 14.815, "positions_angstrom": {"Sb": [[5.95, 5.2, 2.19], [1.98, 5.21, 6.38], [12.64, 8.86, 8.21], [8.84, 12.57, 3.37], [9.5, 7.65, 2.08], [7.21, 0.33, 0.05], [4.26, 8.41, 4.3], [8.04, 10.63, 9.81], [2.49, 10.48, 6.62], [2.15, 12.85, 11.45], [9.58, 2.8, 2.05], [0.39, 2.58, 13.84], [12.51, 11.57, 5.31], [5.2, 14.44, 9.28], [5.76, 3.84, 5.92], [8.65, 9.35, 5.73], [5.38, 12.27, 1.36], [0.73, 9.73, 12.63], [4.34, 3.45, 14.56], [1.98, 10.51, 2.22], [10.16, 1.36, 8.68], [12.59, 5.18, 1.67], [9.46, 10.31, 13.88], [14.28, 1.62, 7.82], [3.42, 5.79, 11.85], [8.46, 14.46, 11.68], [12.44, 14.62, 12.27], [1.09, 13.65, 4.28], [13.02, 9.43, 0.88], [1.46, 5.29, 1.74], [5.74, 14.81, 5.29], [1.58, 7.65, 9.5]], "Se": [[3.29, 12.31, 3.7], [13.28, 0.04, 5.91], [10.75, 13.84, 14.23], [3.47, 8.34, 11.33], [11.06, 5.49, 11.36], [6.8, 1.67, 6.95], [2.71, 0.9, 7.43], [6.65, 8.33, 7.06], [11.55, 13.84, 8.62], [13.19, 7.5, 2.69], [2.79, 2.53, 12.69], [5.99, 5.13, 11.95], [5.04, 0.05, 1.46], [14.42, 4.05, 3.15], [6.61, 5.71, 8.66], [3.88, 6.05, 14.38], [5.87, 10.0, 8.5], [10.14, 1.62, 11.26], [1.61, 8.97, 4.5], [10.6, 4.74, 3.41], [3.39, 11.73, 14.53], [0.49, 8.44, 0.08], [6.45, 1.15, 12.5], [8.9, 8.38, 10.72], [4.57, 12.27, 10.52], [9.62, 10.8, 7.65], [12.94, 9.03, 5.64], [8.14, 4.23, 0.36], [10.76, 10.84, 3.48], [0.92, 12.62, 6.65], [11.29, 8.3, 14.06], [7.08, 11.15, 4.65], [3.45, 2.83, 8.63], [9.53, 6.14, 14.74], [3.24, 7.35, 7.13], [3.98, 5.87, 3.91], [14.25, 8.07, 11.21], [3.02, 13.92, 13.67], [12.16, 1.53, 4.51], [13.77, 6.48, 8.2], [6.66, 3.1, 3.57], [7.34, 7.0, 3.42], [7.79, 13.99, 9.23], [11.63, 2.43, 0.41], [2.72, 3.02, 1.73], [13.92, 2.83, 11.55], [1.6, 4.29, 8.82], [10.21, 7.65, 8.28], [14.2, 14.47, 9.57], [11.91, 0.18, 1.09], [6.49, 3.78, 10.11], [9.52, 13.79, 5.63], [13.4, 5.17, 11.43], [0.17, 5.11, 14.25], [0.95, 10.04, 8.67], [1.52, 0.39, 10.55], [7.88, 5.08, 6.8], [14.34, 13.06, 13.4], [14.28, 5.84, 5.97], [8.22, 9.84, 1.26], [14.06, 12.06, 3.23], [3.38, 1.28, 5.2], [7.63, 8.97, 12.71], [12.19, 2.96, 8.31], [4.11, 9.11, 1.72], [10.4, 5.44, 9.11], [9.9, 1.26, 5.28], [11.22, 12.85, 10.72], [5.18, 13.07, 7.06], [7.14, 12.64, 14.2], [13.25, 11.01, 12.98]]}}, "density": {"method": "The volume that r²SCAN+rVV10 gave in our DFT code, after its own quench.", "known_error": "It wasn't checked against measurements of glasses with Sb or Te.", "g_per_cm3": 4.85}, "thermal_conductivity": {"method": "Calculated by the harmonic theory of Allen and Feldman, in r²SCAN+rVV10 without spin, by our plane-wave PAW DFT code. That relaxed the cell's atoms again at its volume, to 0.003 eV/Å, and found its force constants by perturbation theory, at 300 eV and Γ. They were interpolated to 4×4×4 wavevectors, with the long-ranged forces of the Born charges. A mode's diffusivity sums its couplings to the others by the heat flux, and we gave that sum's delta function a Gaussian's standard deviation of 0.32 meV, which is four spacings of the lower half of the modes. The modes have Bose–Einstein statistics, and the structure is frozen at every temperature. Anharmonicity, the long free paths of sound waves, any electrons' heat and a film's interfaces are left out.", "known_error": "It usually reads low, and it failed its check on changes. For about 35 chalcogenide glasses and films at room temperature, it gave a median of about 0.75 of the measured value, and 0.6 to 1.15 for eight in ten. Most bulk selenides read about 0.7, as did Ge₂Sb₂Te₅, the best-measured film, while one laboratory's films and two Te-rich glasses mostly read high. It followed the changes among bulk Ge–Ga–Se glasses, but among like tellurides it did worse than assuming none. Other temperatures are unchecked, and many such glasses soften or crystallise below 600 K. Those checks were on cells that learned potentials had cooled, and none has tested cells that DFT cooled.", "at_300_k_w_per_m_k": 0.137, "along_x_y_and_z_at_300_k_w_per_m_k": [0.143, 0.129, 0.14], "by_temperature_w_per_m_k": {"100 K": 0.123, "150 K": 0.131, "200 K": 0.135, "250 K": 0.136, "300 K": 0.137, "400 K": 0.138, "500 K": 0.139, "600 K": 0.139}}, "dielectric_response": {"method": "Perturbation theory in r²SCAN+rVV10 by our DFT code, on one shifted k-point, with the ions' part from the harmonic modes at Γ. One soft mode can dominate that part in a cell.", "known_error": "These weren't checked against measurements, and defect levels in a quenched cell's gap can inflate them. In 99 chalcogenide cells the electronic constant was a median 6% above that of a method in VASP, and the static one 9%.", "electronic_dielectric_constant": 9.18, "static_dielectric_constant": 17.7, "mean_born_charges_e": {"Sb": 2.84, "Se": -1.28}}, "run_times": ["r²SCAN+rVV10 relaxation, perturbation theory with a field and Allen–Feldman sums in our DFT code (103 atoms): 7,919 s on 16 vCPUs (Intel Xeon)."]}